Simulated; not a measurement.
{"formula": "Y2CoGa8", "space_group": "P4/mmm", "property": "plasma frequency and Fermi velocity", "method": {"name": "r²SCAN", "program": "The DFT code and BoltzTraP2 26.3.1", "known_error": "In our tests on 28 metals, its plasma frequencies missed the measured ones by 13% in the median and were mostly too high, most of all in the magnets Fe and FeSn, at 1.7 and 2.6 times the measured."}, "notes": ["BoltzTraP2 interpolated the bands from 693 irreducible k-points. The sums over the Fermi surface are at 300 K, without spin–orbit coupling. The plasma frequency is Drude's, unscreened. All electrons are taken to have one mean free path λ, which isn't calculated. Correlations that make electrons heavier are left out.", "The remaining notes are on the crystal's structure and ground state.", "r²SCAN puts the magnetic metals Cr, Fe and Co too low in energy beside many of their compounds, so one that has been made can seem unstable, most of all where that element is among its competing phases."], "values": {"plasma_frequency_eV": 5.04, "rms_fermi_velocity_1e5_m_per_s": 7.16, "resistivity_times_mean_free_path_1e-16_ohm_m2": 14.8, "lowest_plasma_frequency_eV": 3.3, "highest_plasma_frequency_eV": 5.72, "resistivity_times_mean_free_path_along_best_axis_1e-16_ohm_m2": 11.8, "resistivity_times_mean_free_path_along_worst_axis_1e-16_ohm_m2": 30.3}, "structure": {"cell": {"a": 4.206, "c": 11.024}, "sites": [["Y", "2g", 0, 0, 0.3055], ["Co", "1a", 0, 0, 0], ["Ga", "2e", 0, 0.5, 0.5], ["Ga", "2h", 0.5, 0.5, 0.3017], ["Ga", "4i", 0, 0.5, 0.1151]], "relaxed_in": "r²SCAN", "starting_structure": "a calculated one from the Materials Project"}, "ground_state": {"method": "r²SCAN", "program": "dft", "energy_above_hull_meV_per_atom": 21, "magnetic_order": "none"}, "notes_on_the_results": {"notes": ["The plasma frequency is 5.72 eV in the ab plane and 3.30 along c, with a root mean square of 5.04.", "The resistivity times λ is 11.8 × 10⁻¹⁶ Ω m² in the ab plane and 30.3 along c, with a harmonic mean of 14.8."]}, "run_times": {"this_property": ["r²SCAN single point with band energies (11 atoms, 256 k-points, bands at 50 k-points): 17 s on 4 vCPUs (AMD EPYC).", "r²SCAN single point with band energies, 6 runs (11 atoms, 256 k-points): from 9 s (bands at 115 k-points) to 18 s (bands at 693 k-points) on 16 vCPUs (AMD EPYC), summing to 80 s.", "BoltzTraP2, band interpolation and Boltzmann transport, 4 runs (11 atoms, 7 bands): from 6 s (50 irreducible k-points) to 9 s (693 irreducible k-points) on 4 vCPUs (AMD EPYC), summing to 29 s.", "Together these used 24 vCPU-minutes."]}}